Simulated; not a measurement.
{"formula": "LaAgSi", "space_group": "Immm", "property": "relaxed structure and formation energy", "method": {"name": "r²SCAN", "program": "dft", "known_error": "On alloys and other crystals with few anions or none in our tests, it missed measured formation enthalpies by 0.05 eV per atom and volumes by 1.5% on average. Its competing phases and elements may have used any of our builds. Put on one zero, their energies agreed within 0.13 meV per atom in nine of ten, but about one magnetic run in fifty ended in another state."}, "notes": ["A learned potential took the relaxation's first steps, and DFT finished it. No distortion of lower symmetry was looked for, except any that an order of spins or orbitals brings, so the crystal may be unstable against one.", "The hull is built from a list of measured and predicted phases of these elements, in the same method. Most of those were relaxed by a learned potential and then loosely by DFT, which in a few left the potential's cell as it was.", "In our tests the cohesive energies of 22 transition metals missed by 0.4 eV per atom on average, and a compound carries its elements' errors in proportion.", "The states at the Fermi level are averaged over about 0.1 eV.", "The formation energy is relative to double hcp La, fcc Ag and diamond Si."], "caution": "Some of these results are doubtful; see the notes after them.", "values": {"formation_energy_eV_per_atom": -0.598, "energy_above_hull_meV_per_atom": 24, "cohesive_energy_eV_per_atom": 4.42, "band_gap_eV": 0.0, "states_at_fermi_level_per_eV_per_atom": 0.2, "unenhanced_sommerfeld_coefficient_mJ_per_K2_per_mol_of_atoms": 0.47, "density_g_per_cm3": 6.44, "volume_Å3_per_atom": 23.64, "magnetic_order": "none", "dimensions_of_bonding": 3, "is_polar": false, "nearest_neighbours_Å": {"Si–Si": 2.39, "Ag–Si": 2.56, "La–Ag": 3.27}, "neighbours": {"La": "6 Ag (2 at 3.27 and 4 at 3.30 Å) and 6 Si (4 at 3.29 and 2 at 3.36 Å)", "Ag": "2 Si at 2.56 Å, 1 Ag at 2.77 Å and 6 La (2 at 3.27 and 4 at 3.30 Å)", "Si": "1 Si at 2.39 Å, 2 Ag at 2.56 Å and 6 La (4 at 3.29 and 2 at 3.36 Å)"}, "lowest_mixture_of_other_formulas": [{"formula": "La3Ag2Si4", "space_group": "C2/m", "share_of_atoms": 0.75, "formation_energy_eV_per_atom": -0.699, "structure_is_from": "Alexandria"}, {"formula": "LaAg2", "space_group": "Imma", "share_of_atoms": 0.25, "formation_energy_eV_per_atom": -0.3, "structure_is_from": "the Materials Project"}], "energy_above_that_mixture_meV_per_atom": 1}, "structure": {"cell": {"a": 4.416, "b": 7.738, "c": 8.3}, "sites": [["La", "4i", 0, 0, 0.2557], ["Ag", "4g", 0, 0.3211, 0], ["Si", "4h", 0, 0.3456, 0.5]], "relaxed_in": "r²SCAN", "before_relaxation": {"source": "a calculated one from the Alexandria database", "space_group": "Immm", "cell": {"a": 4.443, "b": 7.762, "c": 8.249}, "sites": [["La", "4i", 0, 0, 0.2556], ["Ag", "4g", 0, 0.3201, 0], ["Si", "4h", 0, 0.3457, 0.5]]}}, "notes_on_the_results": {"notes": ["The crystal lies 24 meV per atom above another structure of this formula, one built by analogy with a form of NdAgSi, in space group P6_3/mmc. That structure has a formation energy of −0.622 eV per atom and 23.7 Å³ per atom, and is listed with 6 atoms in its primitive cell. On its own mesh of k-points, that structure's gap is zero in r²SCAN.", "No lower state came from starting with parallel spins.", "It has no gap, as the valence and conduction bands overlap, by at least 0.48 eV."]}, "run_times": {"relaxation_and_ground_state": ["The learned potential PET-MAD, first guess at the structure, which DFT may not use (6 atoms): 16 s on 4 vCPUs (AMD EPYC).", "r²SCAN single point, 5 runs (6 atoms): from 9 s (75 k-points, spin-polarised) to 63 s (720 k-points) on 4 vCPUs, summing to 2.7 min.", "r²SCAN relaxation (6 atoms, 288 k-points, 5 steps): 17 s on 4 vCPUs (AMD EPYC).", "r²SCAN single point with band energies, 2 runs (6 atoms, 320 k-points): 7 s (bands at 231 k-points) and 14 s (bands at 862 k-points) on 16 vCPUs.", "r²SCAN single point with band energies, 2 runs (6 atoms, 320 k-points): 10 s (bands at 32 k-points) and 11 s (bands at 10 k-points) on 4 vCPUs (AMD EPYC).", "Together these used 20 vCPU-minutes."]}}